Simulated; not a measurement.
{"series": "XPS lines: S, at the vacancy that O134 leaves in a stack of amorphous Al₂O₃ on amorphous InGa₃Zn₂O₈, and in stacks made from the same glass, by the channel's share of In among In and Ga", "what_changes": "the channel's share of In among In and Ga, and with it the glass's own bonds and built-in field, as it rearranged when its cations were replaced. So a change between members is partly an accident of this small cell, and needn't have the sign of the mean over a film. The atom with the hole differs too, as each member says", "about": "These values are gathered from the members' own records, and the series may have further members that aren't given here. A pair of members is compared in the methods that have both. The methods disagree on it if two put it in opposite orders, each by more than any stated margin, and it's otherwise too close to tell if one is within that margin. Signs are counted likewise. A percentage is null where the mean size is within the margin. Agreement between methods doesn't show that they're right.", "quantities": [{"quantity": "the change that the defect makes in an atom's Al 2p binding energy, in eV, with the defect in charge 0", "methods_and_checks": [{"for": ["25%: a vacancy of O, with S (built at O134), 0.6 Å into the amorphous Al₂O₃ from interface 1: Al149, bonded to the added S, with bonds to four O and one S"], "about": "XPS binding energies by ΔSCF in VASP 6.6.1, with plane waves to 420 eV and PAW potentials, in the screened hybrid HSE06, the meta-GGA r²SCAN and the GGA PBEsol, each self-consistent. A binding energy is the total energy with one core electron taken from one atom, less the ground state's, with the atoms held. The valence electrons relax about the hole. The hole is spherical and has no spin, and the other core electrons are frozen, so there are no multiplets, spin–orbit splittings, satellites or widths. The structures were relaxed beforehand in our DFT code's HSE06. The runs have the one k-point (¼, ¼, ¼). The electron leaves the cell, and the hole's periodic images are removed by this study's own solution of Komsa and Pasquarello's model, with the layers' calculated optical permittivities. That leaves a lone hole at its nearest interface, with the thick layer on each side going on for ever, and with any layer of under 8.5 Å between them as it is. No layer has free carriers. The defect has the lowest form that a search found near its site, from starts that were built by rule or proposed by learned potentials. It's named as it was built, and its bonds show what it became. Only a few of the added and near atoms have a hole. Most near ones were picked for a bond to an added atom or for the largest change of their potential in our DFT code, so they aren't typical. Each charge has the spin that a search for lower electronic states found in our DFT code, and keeps it with the hole. Of the charges that stayed at the defect, those given are up to three that HSE06 has lowest as the Fermi level crosses the upper half of the gap of amorphous InGa₃Zn₂O₈, with the one at its top, and the neutral one of a bare O vacancy. None under −4 was tried, and those over +4 only for some impurities and added protons. The defect's own images are removed by that model too, with static permittivities, and its cell is lined up with the clean stack at the far atoms. Each binding energy is calculated as a difference from the same line in a gas, and put on an absolute scale by the measured Al 2p at 79.33 eV in Al(C₅H₇O₂)₃ (as given in Schaaf, Lawrence Berkeley Laboratory preprint LBL-4176, 1975, on an old scale that is probably about 0.2 eV low). A shift uses no measured value. The valence edge of amorphous InGa₃Zn₂O₈ is its bulk's, at the layer's middle in the clean stack, in each functional's own bands, and a crystal's includes spin–orbit coupling. Its distance from this cell's last filled level is our DFT code's, with r²SCAN's for PBEsol. A measurement from the Fermi level is higher by that level's height over the edge. Against measurements, this study's HSE06 values (r²SCAN's at metals) were off on average by 0.32 eV (28.4%) in 55 shifts of atoms at interfaces or defects (with the right sign in 50 of the 51 of 0.3 eV or more), 0.33 eV (12.1%) in 16 shifts between layers (with the right sign in 16 of the 16 of 0.3 eV or more) and 0.42 eV (42% of a typical shift of 1 eV) in 38 lines counted from another element's or from a metal's Fermi level. Our marks are 25% with nine right signs in ten for each of the first two groups, and 0.5 eV for the third. By those, the first misses. Without GeO₂'s values, whose miss led us to change Ge's PAW file, the first group was 0.29 eV (26.6%) off, and the first misses. 49 more measured values have no calculated one. A measured peak's assignment to a bonding is itself often inferred, and some were measured on another shell, as Ga's and Ge's 3d. As a test of the frozen core, HSE06's shifts between gas molecules were set against all-electron ΔSCF in PySCF: Al 2p was, on average over 2 shifts, 0.15 eV (12%) off. Each value is one atom's, in one small model, and atoms of one bonding differ by a few tenths of an eV in a glass. The core is frozen but for the hole."}, {"for": ["75%: a vacancy of O, with S (built at O134), 0.4 Å into the amorphous Al₂O₃ from interface 1: Al182, bonded to the added S, with bonds to four O and one S"], "about": "XPS binding energies by ΔSCF in VASP 6.6.1, with plane waves to 420 eV and PAW potentials, in the screened hybrid HSE06, the meta-GGA r²SCAN and the GGA PBEsol, each self-consistent. A binding energy is the total energy with one core electron taken from one atom, less the ground state's, with the atoms held. The valence electrons relax about the hole. The hole is spherical and has no spin, and the other core electrons are frozen, so there are no multiplets, spin–orbit splittings, satellites or widths. The structures were relaxed beforehand in our DFT code's HSE06. The runs have the one k-point (¼, ¼, ¼). The electron leaves the cell, and the hole's periodic images are removed by this study's own solution of Komsa and Pasquarello's model, with the layers' calculated optical permittivities. That leaves a lone hole at its nearest interface, with the thick layer on each side going on for ever, and with any layer of under 8.5 Å between them as it is. No layer has free carriers. The defect has the lowest form that a search found near its site, from starts that were built by rule or proposed by learned potentials. It's named as it was built, and its bonds show what it became. Only a few of the added and near atoms have a hole. Most near ones were picked for a bond to an added atom or for the largest change of their potential in our DFT code, so they aren't typical. Each charge has the spin that a search for lower electronic states found in our DFT code, and keeps it with the hole. Of the charges that stayed at the defect, those given are up to three that HSE06 has lowest as the Fermi level crosses the upper half of the gap of amorphous In₃GaZn₂O₈, with the one at its top, and the neutral one of a bare O vacancy. None under −4 was tried, and those over +4 only for some impurities and added protons. The defect's own images are removed by that model too, with static permittivities, and its cell is lined up with the clean stack at the far atoms. Each binding energy is calculated as a difference from the same line in a gas, and put on an absolute scale by the measured Al 2p at 79.33 eV in Al(C₅H₇O₂)₃ (as given in Schaaf, Lawrence Berkeley Laboratory preprint LBL-4176, 1975, on an old scale that is probably about 0.2 eV low). A shift uses no measured value. The valence edge of amorphous In₃GaZn₂O₈ is its bulk's, at the layer's middle in the clean stack, in each functional's own bands, and a crystal's includes spin–orbit coupling. Its distance from this cell's last filled level is our DFT code's, with r²SCAN's for PBEsol. A measurement from the Fermi level is higher by that level's height over the edge. Against measurements, this study's HSE06 values (r²SCAN's at metals) were off on average by 0.32 eV (28.4%) in 55 shifts of atoms at interfaces or defects (with the right sign in 50 of the 51 of 0.3 eV or more), 0.33 eV (12.1%) in 16 shifts between layers (with the right sign in 16 of the 16 of 0.3 eV or more) and 0.42 eV (42% of a typical shift of 1 eV) in 38 lines counted from another element's or from a metal's Fermi level. Our marks are 25% with nine right signs in ten for each of the first two groups, and 0.5 eV for the third. By those, the first misses. Without GeO₂'s values, whose miss led us to change Ge's PAW file, the first group was 0.29 eV (26.6%) off, and the first misses. 49 more measured values have no calculated one. A measured peak's assignment to a bonding is itself often inferred, and some were measured on another shell, as Ga's and Ge's 3d. As a test of the frozen core, HSE06's shifts between gas molecules were set against all-electron ΔSCF in PySCF: Al 2p was, on average over 2 shifts, 0.15 eV (12%) off. Each value is one atom's, in one small model, and atoms of one bonding differ by a few tenths of an eV in a glass. The core is frozen but for the hole."}], "members": [{"member": "25%: a vacancy of O, with S (built at O134), 0.6 Å into the amorphous Al₂O₃ from interface 1: Al149, bonded to the added S, with bonds to four O and one S", "note": "With the defect in charge 0, 5 bonds beyond the defect's own atoms have formed or broken, so the changes include a rearrangement of the stack.", "HSE06": -0.08, "r²SCAN": -0.08, "PBEsol": -0.08}, {"member": "75%: a vacancy of O, with S (built at O134), 0.4 Å into the amorphous Al₂O₃ from interface 1: Al182, bonded to the added S, with bonds to four O and one S", "note": "With the defect in charge 0, 4 bonds beyond the defect's own atoms have formed or broken, so the changes include a rearrangement of the stack.", "HSE06": -0.09, "r²SCAN": -0.09}]}, {"quantity": "the change that the defect makes in an atom's O 1s binding energy, in eV, with the defect in charge 0", "methods_and_checks": [{"for": ["25%: a vacancy of O, with S (built at O134), 0.6 Å into the amorphous Al₂O₃ from interface 1: O112, 3.1 Å from the defect's centre, with bonds to one Al, one In and one Zn"], "about": "XPS binding energies by ΔSCF in VASP 6.6.1, with plane waves to 420 eV and PAW potentials, in the screened hybrid HSE06, the meta-GGA r²SCAN and the GGA PBEsol, each self-consistent. A binding energy is the total energy with one core electron taken from one atom, less the ground state's, with the atoms held. The valence electrons relax about the hole. The hole is spherical and has no spin, and the other core electrons are frozen, so there are no multiplets, spin–orbit splittings, satellites or widths. The structures were relaxed beforehand in our DFT code's HSE06. The runs have the one k-point (¼, ¼, ¼). The electron leaves the cell, and the hole's periodic images are removed by this study's own solution of Komsa and Pasquarello's model, with the layers' calculated optical permittivities. That leaves a lone hole at its nearest interface, with the thick layer on each side going on for ever, and with any layer of under 8.5 Å between them as it is. No layer has free carriers. The defect has the lowest form that a search found near its site, from starts that were built by rule or proposed by learned potentials. It's named as it was built, and its bonds show what it became. Only a few of the added and near atoms have a hole. Most near ones were picked for a bond to an added atom or for the largest change of their potential in our DFT code, so they aren't typical. Each charge has the spin that a search for lower electronic states found in our DFT code, and keeps it with the hole. Of the charges that stayed at the defect, those given are up to three that HSE06 has lowest as the Fermi level crosses the upper half of the gap of amorphous InGa₃Zn₂O₈, with the one at its top, and the neutral one of a bare O vacancy. None under −4 was tried, and those over +4 only for some impurities and added protons. The defect's own images are removed by that model too, with static permittivities, and its cell is lined up with the clean stack at the far atoms. Each binding energy is calculated as a difference from the same line in a gas, and put on an absolute scale by the measured O 1s at 539.9 eV in H₂O (as given in Huang, J. Chem. Theory Comput., 20, 7990, 2024). A shift uses no measured value. The valence edge of amorphous InGa₃Zn₂O₈ is its bulk's, at the layer's middle in the clean stack, in each functional's own bands, and a crystal's includes spin–orbit coupling. Its distance from this cell's last filled level is our DFT code's, with r²SCAN's for PBEsol. A measurement from the Fermi level is higher by that level's height over the edge. Against measurements, this study's HSE06 values (r²SCAN's at metals) were off on average by 0.32 eV (28.4%) in 55 shifts of atoms at interfaces or defects (with the right sign in 50 of the 51 of 0.3 eV or more), 0.33 eV (12.1%) in 16 shifts between layers (with the right sign in 16 of the 16 of 0.3 eV or more) and 0.42 eV (42% of a typical shift of 1 eV) in 38 lines counted from another element's or from a metal's Fermi level. Our marks are 25% with nine right signs in ten for each of the first two groups, and 0.5 eV for the third. By those, the first misses. Without GeO₂'s values, whose miss led us to change Ge's PAW file, the first group was 0.29 eV (26.6%) off, and the first misses. 49 more measured values have no calculated one. A measured peak's assignment to a bonding is itself often inferred, and some were measured on another shell, as Ga's and Ge's 3d. Of the shifts in the first two groups, O's 12 were 0.50 eV (32.1%) off. As a test of the frozen core, HSE06's shifts between gas molecules were set against all-electron ΔSCF in PySCF: O 1s was, on average over 15 shifts, 0.02 eV (1%) off. Each value is one atom's, in one small model, and atoms of one bonding differ by a few tenths of an eV in a glass. The core is frozen but for the hole."}, {"for": ["75%: a vacancy of O, with S (built at O134), 0.4 Å into the amorphous Al₂O₃ from interface 1: O130, 2.9 Å from the defect's centre, with bonds to two In and one Al"], "about": "XPS binding energies by ΔSCF in VASP 6.6.1, with plane waves to 420 eV and PAW potentials, in the screened hybrid HSE06, the meta-GGA r²SCAN and the GGA PBEsol, each self-consistent. A binding energy is the total energy with one core electron taken from one atom, less the ground state's, with the atoms held. The valence electrons relax about the hole. The hole is spherical and has no spin, and the other core electrons are frozen, so there are no multiplets, spin–orbit splittings, satellites or widths. The structures were relaxed beforehand in our DFT code's HSE06. The runs have the one k-point (¼, ¼, ¼). The electron leaves the cell, and the hole's periodic images are removed by this study's own solution of Komsa and Pasquarello's model, with the layers' calculated optical permittivities. That leaves a lone hole at its nearest interface, with the thick layer on each side going on for ever, and with any layer of under 8.5 Å between them as it is. No layer has free carriers. The defect has the lowest form that a search found near its site, from starts that were built by rule or proposed by learned potentials. It's named as it was built, and its bonds show what it became. Only a few of the added and near atoms have a hole. Most near ones were picked for a bond to an added atom or for the largest change of their potential in our DFT code, so they aren't typical. Each charge has the spin that a search for lower electronic states found in our DFT code, and keeps it with the hole. Of the charges that stayed at the defect, those given are up to three that HSE06 has lowest as the Fermi level crosses the upper half of the gap of amorphous In₃GaZn₂O₈, with the one at its top, and the neutral one of a bare O vacancy. None under −4 was tried, and those over +4 only for some impurities and added protons. The defect's own images are removed by that model too, with static permittivities, and its cell is lined up with the clean stack at the far atoms. Each binding energy is calculated as a difference from the same line in a gas, and put on an absolute scale by the measured O 1s at 539.9 eV in H₂O (as given in Huang, J. Chem. Theory Comput., 20, 7990, 2024). A shift uses no measured value. The valence edge of amorphous In₃GaZn₂O₈ is its bulk's, at the layer's middle in the clean stack, in each functional's own bands, and a crystal's includes spin–orbit coupling. Its distance from this cell's last filled level is our DFT code's, with r²SCAN's for PBEsol. A measurement from the Fermi level is higher by that level's height over the edge. Against measurements, this study's HSE06 values (r²SCAN's at metals) were off on average by 0.32 eV (28.4%) in 55 shifts of atoms at interfaces or defects (with the right sign in 50 of the 51 of 0.3 eV or more), 0.33 eV (12.1%) in 16 shifts between layers (with the right sign in 16 of the 16 of 0.3 eV or more) and 0.42 eV (42% of a typical shift of 1 eV) in 38 lines counted from another element's or from a metal's Fermi level. Our marks are 25% with nine right signs in ten for each of the first two groups, and 0.5 eV for the third. By those, the first misses. Without GeO₂'s values, whose miss led us to change Ge's PAW file, the first group was 0.29 eV (26.6%) off, and the first misses. 49 more measured values have no calculated one. A measured peak's assignment to a bonding is itself often inferred, and some were measured on another shell, as Ga's and Ge's 3d. Of the shifts in the first two groups, O's 12 were 0.50 eV (32.1%) off. As a test of the frozen core, HSE06's shifts between gas molecules were set against all-electron ΔSCF in PySCF: O 1s was, on average over 15 shifts, 0.02 eV (1%) off. Each value is one atom's, in one small model, and atoms of one bonding differ by a few tenths of an eV in a glass. The core is frozen but for the hole."}], "members": [{"member": "25%: a vacancy of O, with S (built at O134), 0.6 Å into the amorphous Al₂O₃ from interface 1: O112, 3.1 Å from the defect's centre, with bonds to one Al, one In and one Zn", "note": "With the defect in charge 0, 5 bonds beyond the defect's own atoms have formed or broken, so the changes include a rearrangement of the stack."}, {"member": "75%: a vacancy of O, with S (built at O134), 0.4 Å into the amorphous Al₂O₃ from interface 1: O130, 2.9 Å from the defect's centre, with bonds to two In and one Al", "note": "With the defect in charge 0, 4 bonds beyond the defect's own atoms have formed or broken, so the changes include a rearrangement of the stack.", "HSE06": 0.5}]}, {"quantity": "the added atom's S 2p₃/₂ binding energy on a scale that puts the mean O 1s line of the amorphous Al₂O₃ at 531 eV, in eV, with the defect in charge 0", "methods_and_checks": [{"for": ["25%: a vacancy of O, with S (built at O134), 0.6 Å into the amorphous Al₂O₃ from interface 1: S271, added, with bonds to two Al, one Ga and one In"], "about": "XPS binding energies by ΔSCF in VASP 6.6.1, with plane waves to 420 eV and PAW potentials, in the screened hybrid HSE06, the meta-GGA r²SCAN and the GGA PBEsol, each self-consistent. A binding energy is the total energy with one core electron taken from one atom, less the ground state's, with the atoms held. The valence electrons relax about the hole. The hole is spherical and has no spin, and the other core electrons are frozen, so there are no multiplets, spin–orbit splittings, satellites or widths. The structures were relaxed beforehand in our DFT code's HSE06. The runs have the one k-point (¼, ¼, ¼). The electron leaves the cell, and the hole's periodic images are removed by this study's own solution of Komsa and Pasquarello's model, with the layers' calculated optical permittivities. That leaves a lone hole at its nearest interface, with the thick layer on each side going on for ever, and with any layer of under 8.5 Å between them as it is. No layer has free carriers. The defect has the lowest form that a search found near its site, from starts that were built by rule or proposed by learned potentials. It's named as it was built, and its bonds show what it became. Only a few of the added and near atoms have a hole. Most near ones were picked for a bond to an added atom or for the largest change of their potential in our DFT code, so they aren't typical. Each charge has the spin that a search for lower electronic states found in our DFT code, and keeps it with the hole. Of the charges that stayed at the defect, those given are up to three that HSE06 has lowest as the Fermi level crosses the upper half of the gap of amorphous InGa₃Zn₂O₈, with the one at its top, and the neutral one of a bare O vacancy. None under −4 was tried, and those over +4 only for some impurities and added protons. The defect's own images are removed by that model too, with static permittivities, and its cell is lined up with the clean stack at the far atoms. Each binding energy is calculated as a difference from the same line in a gas, and put on an absolute scale by the measured S 2p₃/₂ at 170.2 eV in H₂S (as given in Jolly, Lawrence Berkeley Laboratory report LBL-2565, 1974). A shift uses no measured value. The valence edge of amorphous InGa₃Zn₂O₈ is its bulk's, at the layer's middle in the clean stack, in each functional's own bands, and a crystal's includes spin–orbit coupling. Its distance from this cell's last filled level is our DFT code's, with r²SCAN's for PBEsol. A measurement from the Fermi level is higher by that level's height over the edge. Against measurements, this study's HSE06 values (r²SCAN's at metals) were off on average by 0.32 eV (28.4%) in 55 shifts of atoms at interfaces or defects (with the right sign in 50 of the 51 of 0.3 eV or more), 0.33 eV (12.1%) in 16 shifts between layers (with the right sign in 16 of the 16 of 0.3 eV or more) and 0.42 eV (42% of a typical shift of 1 eV) in 38 lines counted from another element's or from a metal's Fermi level. Our marks are 25% with nine right signs in ten for each of the first two groups, and 0.5 eV for the third. By those, the first misses. Without GeO₂'s values, whose miss led us to change Ge's PAW file, the first group was 0.29 eV (26.6%) off, and the first misses. 49 more measured values have no calculated one. A measured peak's assignment to a bonding is itself often inferred, and some were measured on another shell, as Ga's and Ge's 3d. As a test of the frozen core, HSE06's shifts between gas molecules were set against all-electron ΔSCF in PySCF: S 2p was, on average over 2 shifts, 0.52 eV (7%) too large. Each value is a layer's mean, in one small model, and atoms of one bonding differ by a few tenths of an eV in a glass. The core is frozen but for the hole."}, {"for": ["75%: a vacancy of O, with S (built at O134), 0.4 Å into the amorphous Al₂O₃ from interface 1: S271, added, with bonds to four Al"], "about": "XPS binding energies by ΔSCF in VASP 6.6.1, with plane waves to 420 eV and PAW potentials, in the screened hybrid HSE06, the meta-GGA r²SCAN and the GGA PBEsol, each self-consistent. A binding energy is the total energy with one core electron taken from one atom, less the ground state's, with the atoms held. The valence electrons relax about the hole. The hole is spherical and has no spin, and the other core electrons are frozen, so there are no multiplets, spin–orbit splittings, satellites or widths. The structures were relaxed beforehand in our DFT code's HSE06. The runs have the one k-point (¼, ¼, ¼). The electron leaves the cell, and the hole's periodic images are removed by this study's own solution of Komsa and Pasquarello's model, with the layers' calculated optical permittivities. That leaves a lone hole at its nearest interface, with the thick layer on each side going on for ever, and with any layer of under 8.5 Å between them as it is. No layer has free carriers. The defect has the lowest form that a search found near its site, from starts that were built by rule or proposed by learned potentials. It's named as it was built, and its bonds show what it became. Only a few of the added and near atoms have a hole. Most near ones were picked for a bond to an added atom or for the largest change of their potential in our DFT code, so they aren't typical. Each charge has the spin that a search for lower electronic states found in our DFT code, and keeps it with the hole. Of the charges that stayed at the defect, those given are up to three that HSE06 has lowest as the Fermi level crosses the upper half of the gap of amorphous In₃GaZn₂O₈, with the one at its top, and the neutral one of a bare O vacancy. None under −4 was tried, and those over +4 only for some impurities and added protons. The defect's own images are removed by that model too, with static permittivities, and its cell is lined up with the clean stack at the far atoms. Each binding energy is calculated as a difference from the same line in a gas, and put on an absolute scale by the measured S 2p₃/₂ at 170.2 eV in H₂S (as given in Jolly, Lawrence Berkeley Laboratory report LBL-2565, 1974). A shift uses no measured value. The valence edge of amorphous In₃GaZn₂O₈ is its bulk's, at the layer's middle in the clean stack, in each functional's own bands, and a crystal's includes spin–orbit coupling. Its distance from this cell's last filled level is our DFT code's, with r²SCAN's for PBEsol. A measurement from the Fermi level is higher by that level's height over the edge. Against measurements, this study's HSE06 values (r²SCAN's at metals) were off on average by 0.32 eV (28.4%) in 55 shifts of atoms at interfaces or defects (with the right sign in 50 of the 51 of 0.3 eV or more), 0.33 eV (12.1%) in 16 shifts between layers (with the right sign in 16 of the 16 of 0.3 eV or more) and 0.42 eV (42% of a typical shift of 1 eV) in 38 lines counted from another element's or from a metal's Fermi level. Our marks are 25% with nine right signs in ten for each of the first two groups, and 0.5 eV for the third. By those, the first misses. Without GeO₂'s values, whose miss led us to change Ge's PAW file, the first group was 0.29 eV (26.6%) off, and the first misses. 49 more measured values have no calculated one. A measured peak's assignment to a bonding is itself often inferred, and some were measured on another shell, as Ga's and Ge's 3d. As a test of the frozen core, HSE06's shifts between gas molecules were set against all-electron ΔSCF in PySCF: S 2p was, on average over 2 shifts, 0.52 eV (7%) too large. Each value is a layer's mean, in one small model, and atoms of one bonding differ by a few tenths of an eV in a glass. The core is frozen but for the hole."}], "members": [{"member": "25%: a vacancy of O, with S (built at O134), 0.6 Å into the amorphous Al₂O₃ from interface 1: S271, added, with bonds to two Al, one Ga and one In", "note": "With the defect in charge 0, 5 bonds beyond the defect's own atoms have formed or broken, so the changes include a rearrangement of the stack."}, {"member": "75%: a vacancy of O, with S (built at O134), 0.4 Å into the amorphous Al₂O₃ from interface 1: S271, added, with bonds to four Al", "note": "With the defect in charge 0, 4 bonds beyond the defect's own atoms have formed or broken, so the changes include a rearrangement of the stack."}]}]}